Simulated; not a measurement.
{"material": "amorphous SiO₂/largely crystalline HfO₂ with an oxide layer of 50% Pa and 50% Ti, at 3.6×10¹⁴ cations/cm²", "family": "thinner and thicker dipole layers between amorphous silica and largely crystalline hafnia", "design": {"dopant": "Pa", "codopant": "Ti", "share": 50, "cations": 4}, "added_cations_1e14_per_cm2": {"Pa": 1.81, "Ti": 1.81}, "method": "Learned potentials made this structure. NEP89 quenched the two films, and PET-MAD relaxed them, and then, with every mass set to 25 u, melted the middle of the stack at 5000 K, held it at 3200 K for 4.5 ps, cooled it to 1400 K in 9 ps and then to 100 K, and relaxed it. r²SCAN at 500 eV (PAW, Γ point, dipole correction) then relaxed it for up to 12 steps, towards 0.12 eV/Å. Atoms tagged 0 stayed where the potentials put them, and those tagged 2 moved as one body. The undoped stacks' and crystalline oxides' values were calculated beforehand in the DFT code, with the same PAW files. A threshold shift is the vacuum step of a blank, which is the same stack with a layer of HfO₂, less this stack's. The blank's layer has as many cations as this one. What HSE06 adds to the blank is taken from a blank with eight. No cell was tested for whether bonds still join the silica to the hafnia.", "check_against_measurements": "At this dose the method failed its check. With La, Al and Y, mean shifts from the blank were 0.165 V off, where predicting no shift gives 0.166, though the three came out in the measured order. From the stack with no layer, which wasn't the check's zero, they were 0.05 V off. The measured values were interpolated or scaled from other doses, and the other elements and quantities are unchecked at this one. No measured shift was compared for Pa. Measured with Ti alone, in other stacks: about +0.25 V for 1 nm of its oxide (Maeng et al., Applied Physics Letters 96, 082905, 2010).", "limits": "There is no silicon channel, gate metal or fixed charge, and the layer was put at the interface by hand. The potentials have no explicit long-range electrostatics. PET-MAD's energies favour large dipoles more than r²SCAN's do, so it probably exaggerates differences between layers. The slab's free faces can set its gap. The melt's height is fixed by an assumed volume for each oxide, which the added thickness mostly repeats.", "note": "This is one small glass. Its step scatters from glass to glass by 0.6 to 1.2 V, depending on the layer, so only the mean of many is a prediction. A state's shares are as the DFT code divides it among the atoms, and another division would give other shares.", "zero_of_the_shifts": "The blank only adds HfO₂ to HfO₂, which should shift nothing, yet its vacuum step lies 0.21 ± 0.05 V from that of the stack with no layer, for an unknown cause. So the zero of these shifts is unsure by about that much, and those from the blank were mostly more negative than the measured ones. This layer's mean shift is negative from the blank and positive from the stack with no layer, so the calculation doesn't show which way it moves a threshold.", "threshold_shift_of_all_cells_V": {"mean": -0.113, "standard_error": 0.058, "cells": 128, "mean_from_the_stack_with_no_layer": 0.1}, "r2SCAN": {"vacuum_step_hafnia_less_silica_eV": -1.092, "slab_gap_eV": 3.109, "highest_filled_state_shares": {"Si": 0.01, "O": 0.94, "Hf": 0.02, "Pa": 0.03, "Ti": 0.0}, "lowest_empty_state_shares": {"Si": 0.0, "O": 0.09, "Hf": 0.0, "Pa": 0.9, "Ti": 0.0}, "threshold_shift_V": -0.242, "largest_force_left_eV_per_angstrom": 0.103, "dopants": {"Pa": {"effective_coordination_number": 5.19, "oxygen_bond_angstrom": 2.166, "share_of_its_oxygens_on_Si": 0.45, "share_of_its_oxygens_on_Hf": 0.55}, "Ti": {"effective_coordination_number": 3.88, "oxygen_bond_angstrom": 1.845, "share_of_its_oxygens_on_Si": 0.67, "share_of_its_oxygens_on_Hf": 0.56}}, "Si_O_Si_bridges": 40, "oxygens_on_one_Si": 16, "O_O_bonds": 0}, "structure_from_the_learned_potentials": {"cell_angstrom": [10.5, 10.5, 28.0], "elements": "Si O O Si Si O O O O Si O O O Si O Si O Si O O O O Si O Si Si Si Si O O Si O O O Si Si Si Si O O O O Si O O O Si O O O O O O O O Si O O O O O O O O O Si O Si O Si O Si O O O Hf O O Hf O Hf Hf Hf O O Hf Hf O Hf O O O Hf O Hf O O O O O Hf Hf O O Hf O Hf O O O O O O Hf Hf O O Hf O O O O O Hf O Hf O O O Hf O Hf O O O Hf Hf O O Hf O O O O Pa Ti O O Pa O O O Ti O O O O", "tags": "0111101011101010110111000111001100110100100001010011111111011110001000012122112121212112222112111121222122111121111221221211222222122112121121211111111111111", "positions_angstrom": [[6.169, 8.598, 8.535], [10.202, 10.408, 12.28], [9.746, 3.038, 9.985], [9.099, 10.067, 11.159], [6.699, 6.827, 11.815], [3.147, 6.063, 6.776], [3.587, 5.716, 10.816], [7.966, 6.501, 6.033], [5.261, 8.426, 9.867], [0.429, 9.934, 13.656], [5.853, 1.587, 13.068], [3.481, 0.656, 8.196], [0.974, 4.963, 13.765], [1.668, 5.991, 7.466], [3.174, 7.336, 14.636], [1.436, 3.488, 6.167], [4.254, 9.934, 12.15], [0.435, 3.359, 14.082], [7.749, 8.847, 8.727], [5.566, 3.225, 15.493], [4.985, 1.139, 10.203], [1.572, 2.485, 14.782], [9.06, 3.06, 6.513], [9.16, 4.525, 7.157], [2.323, 1.757, 8.384], [9.398, 3.292, 11.573], [4.598, 4.877, 11.786], [2.326, 6.706, 10.511], [2.502, 4.258, 5.154], [5.231, 5.897, 5.376], [8.543, 7.679, 9.511], [8.1, 2.408, 11.932], [0.892, 1.212, 8.905], [1.892, 6.64, 8.946], [3.397, 0.504, 12.986], [7.387, 1.228, 12.763], [6.396, 6.218, 6.52], [4.434, 8.611, 11.257], [6.425, 4.864, 7.457], [9.197, 1.808, 7.546], [7.448, 9.171, 17.398], [5.918, 7.503, 7.376], [6.14, 3.351, 6.88], [2.119, 2.193, 6.831], [5.834, 2.175, 7.95], [2.919, 2.744, 9.53], [3.899, 4.96, 5.803], [6.13, 5.347, 11.979], [10.445, 3.09, 5.572], [4.702, 3.563, 6.131], [2.92, 8.163, 10.912], [0.097, 2.829, 12.573], [9.148, 4.87, 11.87], [7.84, 1.156, 14.354], [5.383, 7.709, 12.217], [3.926, 2.259, 10.731], [4.85, 3.488, 11.068], [9.147, 0.51, 9.857], [7.493, 2.953, 5.998], [1.028, 6.452, 11.424], [9.038, 6.159, 14.876], [9.39, 8.492, 10.669], [4.336, 8.485, 16.958], [9.209, 6.753, 8.364], [0.376, 6.528, 6.546], [5.028, 0.92, 8.614], [7.674, 10.324, 11.933], [9.854, 1.72, 9.028], [5.696, 10.062, 8.114], [9.309, 6.097, 6.916], [1.32, 4.409, 7.527], [2.998, 8.092, 16.052], [7.463, 10.004, 21.028], [0.11, 6.057, 17.535], [2.21, 2.269, 22.794], [5.714, 3.64, 21.319], [9.62, 3.581, 14.976], [4.044, 1.059, 17.016], [3.965, 6.224, 22.421], [8.676, 8.903, 15.125], [2.213, 3.639, 21.321], [5.581, 10.119, 17.431], [9.213, 8.89, 21.321], [6.837, 1.218, 16.704], [5.716, 5.078, 22.845], [7.464, 2.246, 18.577], [0.722, 7.483, 18.79], [7.462, 7.478, 20.837], [0.465, 6.225, 22.421], [0.46, 7.477, 20.837], [9.213, 7.52, 22.794], [5.606, 8.726, 19.173], [3.89, 7.374, 18.765], [5.715, 10.329, 22.844], [2.184, 0.85, 15.798], [3.073, 1.729, 11.983], [9.322, 8.257, 19.151], [6.049, 9.697, 15.342], [2.21, 7.519, 22.796], [7.628, 3.819, 17.176], [2.212, 8.889, 21.323], [7.465, 6.225, 22.42], [3.958, 7.477, 20.838], [0.363, 3.644, 17.3], [0.464, 0.976, 22.419], [0.463, 10.003, 21.031], [0.28, 2.186, 18.647], [5.821, 3.477, 19.103], [2.254, 8.735, 19.215], [7.774, 7.311, 12.916], [0.46, 2.227, 20.835], [2.071, 9.36, 15.971], [1.485, 1.056, 17.618], [9.267, 4.881, 16.49], [7.402, 7.621, 18.672], [9.213, 10.328, 22.845], [3.957, 2.227, 20.835], [5.825, 4.759, 16.977], [0.465, 4.754, 21.032], [2.214, 10.328, 22.845], [2.18, 3.221, 19.167], [5.711, 2.27, 22.79], [2.238, 6.048, 19.307], [1.987, 4.812, 17.692], [2.216, 5.077, 22.846], [3.964, 0.976, 22.419], [9.211, 2.27, 22.79], [3.964, 4.754, 21.031], [5.711, 7.52, 22.793], [9.214, 3.641, 21.319], [5.547, 6.261, 18.41], [7.464, 0.977, 22.418], [3.963, 10.003, 21.031], [9.155, 1.11, 17.825], [5.755, 0.977, 18.962], [5.713, 8.891, 21.32], [4.131, 2.333, 18.665], [7.459, 2.229, 20.834], [9.113, 3.289, 19.29], [8.572, 0.209, 15.999], [9.215, 5.079, 22.845], [3.973, 4.053, 17.593], [7.464, 4.756, 21.029], [2.442, 7.028, 17.181], [9.965, 6.525, 12.936], [2.724, 5.579, 14.262], [5.782, 6.166, 15.487], [7.837, 6.416, 17.158], [7.077, 7.724, 15.184], [7.43, 6.851, 10.356], [10.472, 0.243, 15.017], [0.339, 8.306, 13.666], [5.753, 1.578, 14.974], [3.929, 0.932, 14.475], [2.593, 4.841, 15.773], [1.978, 10.397, 13.504], [3.901, 4.727, 13.223]]}, "structure_after_r2SCAN": {"cell_angstrom": [10.5, 10.5, 28.0], "elements": "Si O O Si Si O O O O Si O O O Si O Si O Si O O O O Si O Si Si Si Si O O Si O O O Si Si Si Si O O O O Si O O O Si O O O O O O O O Si O O O O O O O O O Si O Si O Si O Si O O O Hf O O Hf O Hf Hf Hf O O Hf Hf O Hf O O O Hf O Hf O O O O O Hf Hf O O Hf O Hf O O O O O O Hf Hf O O Hf O O O O O Hf O Hf O O O Hf O Hf O O O Hf Hf O O Hf O O O O Pa Ti O O Pa O O O Ti O O O O", "tags": "0111101011101010110111000111001100110100100001010011111111011110001000012122112121212112222112111121222122111121111221221211222222122112121121211111111111111", "positions_angstrom": [[6.169, 8.598, 8.535], [10.314, 10.338, 12.239], [9.749, 3.036, 9.968], [9.195, 10.02, 11.125], [6.794, 6.744, 11.824], [3.147, 6.063, 6.776], [3.703, 5.658, 10.719], [7.966, 6.501, 6.033], [5.279, 8.368, 9.854], [0.553, 9.808, 13.586], [5.961, 1.444, 13.068], [3.481, 0.656, 8.196], [1.082, 4.798, 13.779], [1.668, 5.991, 7.466], [3.311, 7.12, 14.582], [1.436, 3.488, 6.167], [4.362, 9.864, 12.118], [0.574, 3.175, 14.036], [7.749, 8.847, 8.727], [5.713, 2.98, 15.514], [4.995, 1.068, 10.201], [1.707, 2.282, 14.716], [9.06, 3.06, 6.513], [9.16, 4.525, 7.157], [2.323, 1.757, 8.384], [9.477, 3.211, 11.574], [4.696, 4.793, 11.685], [2.405, 6.627, 10.494], [2.502, 4.258, 5.154], [5.231, 5.897, 5.376], [8.568, 7.69, 9.496], [8.191, 2.323, 11.955], [0.892, 1.212, 8.905], [1.892, 6.64, 8.946], [3.517, 0.421, 12.969], [7.497, 1.116, 12.757], [6.396, 6.218, 6.52], [4.503, 8.522, 11.264], [6.425, 4.864, 7.457], [9.197, 1.808, 7.546], [7.602, 8.883, 17.357], [5.918, 7.503, 7.376], [6.14, 3.351, 6.88], [2.119, 2.193, 6.831], [5.834, 2.175, 7.95], [2.922, 2.708, 9.561], [3.899, 4.96, 5.803], [6.218, 5.264, 11.91], [10.445, 3.09, 5.572], [4.702, 3.563, 6.131], [2.978, 8.077, 10.955], [0.215, 2.716, 12.505], [9.232, 4.782, 11.894], [7.984, 0.995, 14.325], [5.488, 7.636, 12.205], [3.969, 2.212, 10.725], [4.959, 3.418, 10.948], [9.18, 0.494, 9.851], [7.493, 2.953, 5.998], [1.159, 6.276, 11.451], [9.218, 5.974, 14.871], [9.484, 8.467, 10.611], [4.521, 8.242, 16.894], [9.209, 6.753, 8.364], [0.376, 6.528, 6.546], [5.028, 0.92, 8.614], [7.772, 10.228, 11.908], [9.854, 1.72, 9.028], [5.696, 10.062, 8.114], [9.309, 6.097, 6.916], [1.32, 4.409, 7.527], [3.168, 7.867, 16.008], [7.659, 9.703, 20.991], [0.309, 5.806, 17.484], [2.406, 1.968, 22.756], [5.91, 3.339, 21.281], [9.758, 3.367, 14.937], [4.196, 0.796, 17.003], [4.161, 5.923, 22.384], [8.851, 8.66, 15.08], [2.409, 3.338, 21.283], [5.742, 9.885, 17.415], [9.408, 8.589, 21.284], [6.996, 1.005, 16.71], [5.912, 4.778, 22.807], [7.652, 1.985, 18.544], [0.914, 7.223, 18.748], [7.658, 7.177, 20.799], [0.661, 5.924, 22.384], [0.656, 7.176, 20.799], [9.409, 7.219, 22.757], [5.785, 8.461, 19.139], [4.078, 7.114, 18.722], [5.911, 10.028, 22.806], [2.313, 0.625, 15.748], [3.19, 1.694, 12.03], [9.504, 7.986, 19.12], [6.295, 9.556, 15.347], [2.406, 7.218, 22.759], [7.818, 3.584, 17.156], [2.408, 8.588, 21.285], [7.661, 5.924, 22.383], [4.154, 7.176, 20.8], [0.543, 3.387, 17.26], [0.659, 0.675, 22.381], [0.659, 9.702, 20.993], [0.458, 1.918, 18.605], [6.015, 3.212, 19.056], [2.45, 8.464, 19.175], [7.884, 7.128, 12.949], [0.655, 1.926, 20.797], [2.236, 9.131, 15.911], [1.654, 0.796, 17.572], [9.447, 4.638, 16.471], [7.579, 7.363, 18.66], [9.409, 10.027, 22.807], [4.153, 1.926, 20.798], [6.005, 4.503, 16.967], [0.661, 4.453, 20.994], [2.41, 10.027, 22.808], [2.36, 2.944, 19.124], [5.906, 1.969, 22.752], [2.429, 5.786, 19.252], [2.176, 4.547, 17.646], [2.412, 4.776, 22.808], [4.16, 0.675, 22.382], [9.406, 1.969, 22.753], [4.16, 4.452, 20.993], [5.907, 7.219, 22.755], [9.41, 3.34, 21.281], [5.743, 6.011, 18.395], [7.66, 0.676, 22.38], [4.158, 9.702, 20.994], [9.328, 0.849, 17.763], [5.933, 0.714, 18.947], [5.909, 8.59, 21.282], [4.304, 2.075, 18.637], [7.655, 1.928, 20.796], [9.303, 3.021, 19.248], [8.665, -0.036, 15.947], [9.41, 4.778, 22.807], [4.154, 3.81, 17.592], [7.66, 4.455, 20.991], [2.63, 6.787, 17.129], [10.097, 6.382, 12.942], [2.86, 5.364, 14.229], [5.975, 5.917, 15.481], [8.03, 6.181, 17.133], [7.285, 7.467, 15.225], [7.506, 6.841, 10.369], [10.6, 0.046, 14.98], [0.482, 8.185, 13.542], [5.895, 1.343, 14.972], [4.063, 0.741, 14.474], [2.812, 4.585, 15.73], [2.1, 10.274, 13.448], [3.999, 4.564, 13.109]]}, "run_times": ["melt and quench of 2 cells with the learned potential PET-MAD, 64 runs (157 atoms): 2,881 to 5,072 s each on 4 vCPUs (AMD EPYC, Intel Xeon).", "r²SCAN relaxation, 128 runs (157 atoms): 194 to 1,286 s each on 16 vCPUs (AMD EPYC, Intel Xeon).", "HSE06 single point, 4 runs (157 atoms): 409 to 692 s each on 16 vCPUs (AMD EPYC)."]}